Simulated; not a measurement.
{"formula": "Cs2O2", "space_group": "Immm", "property": "spin–orbit splittings at the band edges", "method": {"name": "r²SCAN with spin–orbit coupling", "program": "dft", "known_error": "In our tests on 11 semiconductors with no atom heavier than tellurium, r²SCAN's split-off energies were typically 5% under the measured ones (in Carrier and Wei, arXiv:cond-mat/0403409), while its gaps are usually too narrow, and its spin splittings have had only one test against measurement (Sakano et al., arXiv:1205.3005)."}, "notes": ["The bands, and so the gap, were made self-consistent with spin–orbit coupling, with no atom moved.", "The crystal has an inversion, which with time reversal keeps every level twofold, so no band's spins are split.", "Coordinates of k are in the reciprocal axes of the conventional cell.", "The remaining notes are on the crystal's structure and ground state.", "The gap in r²SCAN+rVV10 is typically 20 to 30% too narrow, by our tests."], "structure": {"cell": {"a": 4.258, "b": 6.384, "c": 7.483}, "sites": [["Cs", "4i", 0, 0, 0.2517], ["O", "4g", 0, 0.383, 0]], "relaxed_in": "r²SCAN+rVV10", "starting_structure": "a measured one from the Crystallography Open Database"}, "values": {"r²SCAN_gap_without_the_coupling_eV": 2.21, "r²SCAN_gap_with_the_coupling_eV": 2.21, "valence_top_at": "Γ", "conduction_bottom_at": "near k = (0, 0.21, 0)", "valence_spin_splitting_meV": 0, "valence_spin_splitting_coefficient_α_eV_Å": 0, "conduction_spin_splitting_meV": 0, "conduction_spin_splitting_coefficient_α_eV_Å": 0}, "ground_state": {"method": "r²SCAN+rVV10", "program": "dft", "energy_above_hull_meV_per_atom": 0, "magnetic_order": "none"}, "notes_on_the_results": {"notes": ["Without the coupling, neither edge is a threefold level that lies clear of the other bands, so no split-off energy is given."]}, "run_times": {"this_property": ["r²SCAN single point, 2 runs (4 atoms): 4 s (96 k-points) and 6 s (360 k-points) on 4 vCPUs (AMD EPYC).", "r²SCAN single point with band energies, 3 runs (4 atoms, 96 k-points): from 4 s (bands at 15 k-points) to 7 s (bands at 126 k-points) on 4 vCPUs (AMD EPYC), summing to 15 s.", "r²SCAN+SOC single point with band energies (4 atoms, 96 k-points, with a search for the band edges over many further k-points): 6 s on 16 vCPUs (AMD EPYC).", "Together these used 3.3 vCPU-minutes."]}}